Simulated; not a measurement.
{"formula": "FePt3", "space_group": "Pmmn", "property": "electric field gradients and quadrupole couplings", "method": {"name": "r²SCAN", "program": "dft", "known_error": "These runs use the DFT code's usual PAW data, as the ground state did."}, "notes": ["The gradients are for atoms at rest. Vzz is the tensor's principal value of largest size. A site's number counts its element's sites in the structure's order.", "Spin–orbit coupling is left out, which can move the gradients at and beside Pt. In our tests it moved some heavy elements' by next to nothing, and Bi's in Bi₂Se₃ by over half.", "The gradients are those of the magnetic state, whose order, uneven filling of the orbitals or slight distortion can give a site a gradient or an asymmetry that the structure's symmetry forbids. Where it makes a site's atoms differ, the largest is given.", "The remaining notes are on the crystal's structure and ground state.", "r²SCAN puts the magnetic metals Cr, Fe and Co too low in energy beside many of their compounds, so one that has been made can seem unstable, most of all where that element is among its competing phases.", "r²SCAN can give a metal moments that are too large, or that the real one lacks, and can choose the wrong order."], "caution": "Some of these results are doubtful; see the notes after them.", "values": {"sites": {"Fe": {"Vzz_1e21_V_per_m2": -1.75, "asymmetry": 0.49}, "Pt1": {"Vzz_1e21_V_per_m2": 6.6, "asymmetry": 0.7, "Vzz_axis": "along b (towards a neighbouring Fe)"}, "Pt2": {"Vzz_1e21_V_per_m2": 2.22, "asymmetry": 0.62, "Vzz_axis": "along its bonds to Fe and Pt"}}}, "structure": {"origin_choice": 2, "cell": {"a": 4.465, "b": 5.519, "c": 4.777}, "sites": [["Fe", "2a", 0.25, 0.25, 0.17], ["Pt", "2b", 0.25, 0.75, 0.1643], ["Pt", "4e", 0.25, 0.0036, 0.6697]], "relaxed_in": "r²SCAN", "starting_structure": "a calculated one from the Alexandria database"}, "ground_state": {"method": "r²SCAN", "program": "dft", "energy_above_hull_meV_per_atom": 64, "magnetic_order": "ferromagnetic"}, "notes_on_the_results": {"notes": ["By Löwdin's projections in the DFT code, Pt1's d orbitals hold 9.04 electrons, and dxy + dx²−y² − (dxz + dyz)/2 − dz² is +0.01, with z along the axis of Vzz; Pt2's d orbitals hold 9.02 electrons, and dxy + dx²−y² − (dxz + dyz)/2 − dz² is +0.02, with z along the axis of Vzz. These counts move charge from anions to cations, so they compare only between sites with like neighbours, and to about 0.03 electron. A positive imbalance makes Vzz more positive, but uneven p orbitals, which aren't counted, often outweigh it.", "The gradient at Pt1 and Pt2 is what is left of large parts that cancel.", "At Fe, a coarser mesh of k-points may change the gradient by up to a quarter, or by 0.04 × 10²¹ V/m² where it is small.", "We haven't compared a gradient at Pt1 and Pt2 with measurement, so the known error doesn't cover it.", "The remaining notes are on the crystal's structure and ground state.", "The crystal lies 64 meV per atom above another structure of this formula, a measured one (COD 9013737) in space group Pm-3m."]}, "run_times": {"this_property": ["r²SCAN single point with electric field gradients (8 atoms, 3,380 k-points, spin-polarised): 2.4 min on 16 vCPUs (Intel Xeon).", "r²SCAN single point with electric field gradients on a coarser k-mesh as a check (8 atoms, 1,584 k-points, spin-polarised): 62 s on 16 vCPUs (Intel Xeon).", "r²SCAN single point (8 atoms, 756 k-points, spin-polarised): 43 s on 16 vCPUs (AMD EPYC).", "Together these used 66 vCPU-minutes."]}}